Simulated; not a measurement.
{"material": "amorphous SiO₂/largely crystalline HfO₂ with an oxide layer of 75% Tb and 25% Sc", "family": "dipole layers between amorphous silica and largely crystalline hafnia", "design": {"dopant": "Sc", "codopant": "Tb", "share": 75}, "added_cations_1e14_per_cm2": {"Sc": 1.81, "Tb": 5.44}, "method": "Learned potentials made this structure. NEP89 quenched the two films, and PET-MAD relaxed them, and then, with every mass set to 25 u, melted the middle of the stack at 5000 K, held it at 3200 K for 4.5 ps, cooled it to 1400 K in 9 ps and then to 100 K, and relaxed it. r²SCAN in our DFT code at 500 eV (PAW, Γ point, dipole correction) then relaxed it for up to 12 steps, towards 0.12 eV/Å. Atoms tagged 0 stayed where the potentials put them, and those tagged 2 moved as one body. The undoped stacks' and crystalline oxides' values were calculated beforehand in our DFT code, with the same PAW files. A threshold shift is the vacuum step of a blank, which is the same stack with a layer of HfO₂, less this stack's. The learned potential is poor for open 4f shells, so it melted Y in place of Tb, and only the DFT relaxation tells the two apart. There Tb is trivalent, with its 4f electrons held in the core, so their levels are left out of the gap.", "check_against_measurements": "This method missed its check: for six elements, differences between mean shifts were 0.32 V off, where 0.25 was allowed and predicting no change gives 0.44. That supports a large change's direction, and not its size. The other quantities are unchecked. Measured with Sc alone, in other stacks: −0.05 V for a whole film of its oxide, with fixed charge taken out (Adachi et al., ECS Transactions 11(4), 157, 2007). No measured shift was compared for Tb.", "limits": "There is no silicon channel, gate metal or fixed charge, and the layer was put at the interface by hand. The potentials have no explicit long-range electrostatics. PET-MAD's energies favour large dipoles more than r²SCAN's do, so it probably exaggerates differences between layers. The slab's free faces can set its gap. The melt's height is fixed by an assumed volume for each oxide, which the added thickness mostly repeats.", "note": "This is one small glass. Its step scatters from glass to glass by 0.6 to 1.2 V, depending on the layer, so only the mean of many is a prediction. A state's shares are as our DFT code divides it among the atoms, and another division would give other shares.", "caution": "Some of these results are doubtful; see the notes after them.", "zero_of_the_shifts": "The blank only adds HfO₂ to HfO₂, which should shift nothing, yet its vacuum step lies 0.26 ± 0.05 V from that of the stack with no layer, for an unknown cause. So the zero of these shifts is unsure by about that much, and those from the blank were mostly more negative than the measured ones. This layer's mean shift is negative from the blank and positive from the stack with no layer, so the calculation doesn't show which way it moves a threshold.", "threshold_shift_of_all_cells_V": {"mean": -0.254, "standard_error": 0.078, "cells": 127, "mean_from_the_stack_with_no_layer": 0.014}, "r2SCAN": {"vacuum_step_hafnia_less_silica_eV": -0.827, "slab_gap_eV": 4.534, "highest_filled_state_shares": {"O": 0.95, "Si": 0.0, "Hf": 0.05, "Sc": 0.0, "Tb": 0.0}, "lowest_empty_state_shares": {"O": 0.39, "Si": 0.0, "Hf": 0.61, "Sc": 0.0, "Tb": 0.0}, "threshold_shift_V": -0.853, "largest_force_left_eV_per_angstrom": 0.119, "dopants": {"Sc": {"effective_coordination_number": 4.61, "oxygen_bond_angstrom": 2.074, "share_of_its_oxygens_on_Si": 1.0, "share_of_its_oxygens_on_Hf": 0.11}, "Tb": {"effective_coordination_number": 5.81, "oxygen_bond_angstrom": 2.282, "share_of_its_oxygens_on_Si": 0.47, "share_of_its_oxygens_on_Hf": 0.66}}, "Si_O_Si_bridges": 38, "oxygens_on_one_Si": 20, "O_O_bonds": 0}, "structure_from_the_learned_potentials": {"cell_angstrom": [10.5, 10.5, 29.0], "elements": "O O Si O O Si O Si Si O O O Si O O O O O O O O O O Si O O O O O Si Si O Si Si O O O O Si O O O O Si Si O Si Si Si O O Si Si O Si O O O Si O O O Si O Si O O Si O O O Si O O Hf O O O Hf O Hf O O O O O O Hf O O Hf O O O O O Hf O Hf O Hf O Hf O Hf Hf O Hf Hf Hf O Hf O O Hf O O Hf O Hf O Hf O O O O O O O O Hf Hf O Hf O O O O Hf O Hf O O O O O O Sc O O Tb O O O O Tb Sc O Tb O Tb Tb Tb O", "tags": "10111001000001111011110001100110010111100010001010000010110100100001101012122121121112211211112112221122221222212121212211221221111211122221121211111111111111111111", "positions_angstrom": [[6.931, 8.114, 11.348], [4.267, 9.809, 8.683], [3.772, 1.772, 11.336], [1.339, 3.35, 14.176], [3.297, 1.281, 9.869], [1.011, 0.326, 6.636], [6.202, 9.382, 6.763], [0.25, 8.19, 14.079], [4.406, 6.244, 7.105], [1.91, 1.123, 5.535], [3.037, 5.492, 7.496], [6.726, 3.792, 5.075], [10.164, 8.204, 6.523], [0.784, 6.134, 10.078], [2.583, 5.431, 11.564], [2.364, 1.565, 12.257], [0.052, 1.5, 13.218], [7.624, 4.59, 7.493], [2.01, 9.635, 10.489], [7.408, 5.769, 14.564], [5.035, 0.886, 11.932], [6.226, 5.738, 12.081], [8.337, 10.475, 7.754], [10.288, 6.881, 9.065], [7.386, 8.302, 8.802], [2.035, 4.02, 9.286], [8.105, 10.147, 10.403], [5.408, 3.419, 7.357], [9.9, 5.67, 8.059], [6.69, 7.152, 15.088], [5.909, 7.333, 12.286], [10.489, 1.35, 7.342], [3.357, 1.663, 6.061], [1.461, 4.764, 10.622], [8.288, 2.269, 6.422], [0.708, 3.648, 11.533], [4.185, 3.297, 11.385], [7.07, 0.106, 13.61], [8.001, 8.545, 10.256], [9.252, 4.658, 5.571], [2.946, 2.609, 7.342], [0.332, 9.541, 5.91], [4.366, 7.349, 11.796], [2.288, 4.052, 7.671], [7.985, 3.82, 6.103], [8.599, 2.178, 9.057], [8.686, 1.166, 10.447], [4.647, 9.438, 7.142], [2.8, 10.334, 9.269], [0.233, 6.815, 5.888], [1.908, 10.267, 7.86], [6.268, 4.406, 8.346], [8.918, 1.454, 7.66], [4.84, 5.424, 5.739], [6.444, 1.216, 12.696], [10.433, 8.205, 8.137], [4.967, 4.219, 15.999], [6.401, 4.096, 9.889], [7.622, 9.087, 7.417], [9.286, 7.537, 10.243], [4.16, 0.255, 6.289], [5.475, 5.844, 8.313], [1.176, 2.634, 12.766], [4.175, 7.852, 6.895], [10.364, 5.351, 6.527], [8.543, 8.26, 6.364], [1.026, 4.237, 6.67], [4.211, 5.691, 15.852], [3.402, 5.884, 17.242], [4.233, 2.712, 5.145], [7.627, 1.862, 11.578], [5.255, 3.833, 5.76], [10.246, 4.092, 16.198], [6.842, 0.778, 23.864], [7.099, 2.543, 19.782], [6.845, 4.277, 23.874], [1.591, 0.776, 23.865], [3.288, 9.866, 18.55], [2.886, 9.518, 23.496], [0.508, 7.776, 20.398], [7.049, 6.058, 19.805], [9.612, 2.525, 22.105], [1.703, 8.565, 13.409], [0.479, 9.276, 18.287], [0.859, 0.736, 20.07], [9.283, 7.777, 23.917], [6.89, 6.024, 21.913], [6.138, 2.508, 15.772], [8.498, 1.117, 19.443], [6.887, 9.527, 21.907], [9.887, 4.551, 18.183], [5.872, 9.549, 18.052], [5.805, 4.188, 20.306], [8.347, 7.506, 19.2], [6.891, 2.534, 21.911], [6.125, 2.558, 17.98], [10.102, 2.465, 15.035], [1.639, 6.022, 21.913], [2.889, 2.521, 23.499], [6.843, 7.778, 23.866], [9.509, 7.859, 17.525], [0.291, 2.641, 18.306], [8.138, 9.524, 23.491], [4.359, 9.52, 22.105], [0.225, 0.775, 22.391], [8.139, 2.523, 23.495], [8.847, 5.96, 16.953], [8.139, 6.024, 23.498], [2.887, 6.019, 23.5], [0.224, 7.774, 22.392], [4.032, 7.771, 23.923], [4.726, 0.708, 18.191], [4.037, 4.27, 23.925], [8.216, 4.28, 19.272], [5.473, 7.772, 22.395], [2.98, 7.569, 19.695], [4.361, 6.022, 22.112], [10.072, 0.612, 18.176], [1.59, 7.771, 23.868], [0.228, 4.275, 22.395], [0.348, 4.353, 20.215], [1.799, 9.295, 19.782], [9.283, 0.772, 23.916], [9.61, 9.526, 22.099], [3.45, 5.955, 14.473], [4.031, 0.766, 23.918], [1.641, 2.531, 21.912], [5.844, 7.742, 20.262], [5.764, 0.909, 20.118], [8.638, 9.757, 17.58], [1.658, 6.108, 19.842], [5.478, 4.274, 22.399], [2.83, 4.464, 19.765], [1.711, 2.704, 19.76], [3.328, 2.161, 18.716], [4.364, 2.524, 22.111], [1.637, 9.522, 21.909], [9.287, 4.272, 23.919], [5.473, 0.772, 22.393], [10.354, 0.837, 16.172], [9.38, 5.538, 15.008], [1.594, 4.274, 23.873], [9.072, 3.922, 13.836], [9.611, 6.024, 22.109], [4.98, 1.054, 16.199], [5.356, 6.907, 15.992], [7.772, 8.092, 15.799], [2.75, 6.894, 12.953], [6.081, 7.877, 13.772], [8.06, 1.946, 15.634], [7.438, 4.022, 12.457], [6.212, 2.612, 13.6], [9.824, 9.335, 13.387], [10.22, 0.931, 10.776], [0.018, 6.6, 13.72], [4.497, 4.197, 18.408], [0.809, 10.317, 12.01], [0.452, 6.257, 18.24], [7.309, 9.524, 19.611], [10.424, 8.202, 15.684], [8.495, 10.101, 15.172], [4.614, 7.776, 18.253], [4.606, 5.214, 10.672], [5.844, 5.936, 18.341]]}, "structure_after_r2SCAN": {"cell_angstrom": [10.5, 10.5, 29.0], "elements": "O O Si O O Si O Si Si O O O Si O O O O O O O O O O Si O O O O O Si Si O Si Si O O O O Si O O O O Si Si O Si Si Si O O Si Si O Si O O O Si O O O Si O Si O O Si O O O Si O O Hf O O O Hf O Hf O O O O O O Hf O O Hf O O O O O Hf O Hf O Hf O Hf O Hf Hf O Hf Hf Hf O Hf O O Hf O O Hf O Hf O Hf O O O O O O O O Hf Hf O Hf O O O O Hf O Hf O O O O O O Sc O O Tb O O O O Tb Sc O Tb O Tb Tb Tb O", "tags": "10111001000001111011110001100110010111100010001010000010110100100001101012122121121112211211112112221122221222212121212211221221111211122221121211111111111111111111", "positions_angstrom": [[6.883, 8.19, 11.249], [4.267, 9.809, 8.683], [3.908, 1.902, 11.263], [1.599, 3.698, 13.953], [3.428, 1.315, 9.83], [1.011, 0.326, 6.636], [6.202, 9.382, 6.763], [0.558, 8.606, 14.052], [4.406, 6.244, 7.105], [1.91, 1.123, 5.535], [3.037, 5.492, 7.496], [6.726, 3.792, 5.075], [10.164, 8.204, 6.523], [0.925, 6.272, 9.992], [2.672, 5.577, 11.542], [2.478, 1.743, 12.154], [0.173, 1.814, 13.13], [7.624, 4.59, 7.493], [2.062, 9.707, 10.475], [7.641, 6.162, 14.994], [5.185, 1.124, 11.959], [6.493, 5.817, 12.174], [8.337, 10.475, 7.754], [10.288, 6.881, 9.065], [7.386, 8.302, 8.802], [2.062, 4.055, 9.275], [8.323, 10.114, 10.399], [5.408, 3.419, 7.357], [9.9, 5.67, 8.059], [6.926, 7.608, 15.189], [6.081, 7.398, 12.375], [10.489, 1.35, 7.342], [3.357, 1.663, 6.061], [1.578, 4.91, 10.57], [8.288, 2.269, 6.422], [0.721, 3.834, 11.43], [4.226, 3.443, 11.23], [7.247, 0.397, 13.685], [8.042, 8.544, 10.237], [9.252, 4.658, 5.571], [2.946, 2.609, 7.342], [0.332, 9.541, 5.91], [4.495, 7.332, 12.055], [2.288, 4.052, 7.671], [7.985, 3.82, 6.103], [8.599, 2.178, 9.057], [8.808, 1.168, 10.419], [4.647, 9.438, 7.142], [2.834, 10.39, 9.254], [0.233, 6.815, 5.888], [1.908, 10.267, 7.86], [6.268, 4.406, 8.346], [8.918, 1.454, 7.66], [4.84, 5.424, 5.739], [6.617, 1.445, 12.708], [10.433, 8.205, 8.137], [5.303, 4.792, 15.976], [6.525, 4.185, 9.894], [7.622, 9.087, 7.417], [9.239, 7.416, 10.243], [4.16, 0.255, 6.289], [5.475, 5.844, 8.313], [1.334, 2.862, 12.633], [4.175, 7.852, 6.895], [10.364, 5.351, 6.527], [8.543, 8.26, 6.364], [1.026, 4.237, 6.67], [4.434, 6.197, 15.986], [3.92, 6.365, 17.528], [4.233, 2.712, 5.145], [7.785, 1.903, 11.513], [5.255, 3.833, 5.76], [10.508, 4.489, 16.108], [7.828, 1.397, 23.678], [7.992, 3.149, 19.59], [7.831, 4.896, 23.687], [2.576, 1.395, 23.678], [4.219, 10.477, 18.444], [3.872, 10.137, 23.309], [1.447, 8.36, 20.144], [7.945, 6.663, 19.6], [10.598, 3.144, 21.918], [1.992, 8.889, 13.33], [1.516, 9.934, 18.035], [1.743, 1.338, 19.937], [10.269, 8.396, 23.73], [7.876, 6.643, 21.726], [6.607, 3.154, 15.572], [9.401, 1.78, 19.236], [7.873, 10.146, 21.72], [10.768, 5.099, 18.061], [6.781, 10.256, 17.875], [6.76, 4.823, 20.133], [9.298, 8.095, 19.199], [7.877, 3.153, 21.724], [6.944, 3.181, 17.781], [10.354, 2.913, 14.89], [2.624, 6.641, 21.726], [3.875, 3.14, 23.312], [7.828, 8.398, 23.679], [10.567, 8.405, 17.644], [1.224, 3.223, 18.098], [9.124, 10.143, 23.304], [5.344, 10.139, 21.918], [1.21, 1.394, 22.204], [9.125, 3.142, 23.308], [9.685, 6.63, 16.965], [9.125, 6.643, 23.311], [3.873, 6.638, 23.313], [1.21, 8.393, 22.205], [5.018, 8.39, 23.736], [5.589, 1.351, 18.063], [5.023, 4.889, 23.738], [9.121, 4.874, 19.138], [6.459, 8.391, 22.208], [3.944, 8.221, 19.641], [5.347, 6.641, 21.925], [10.958, 1.199, 18.013], [2.576, 8.39, 23.681], [1.213, 4.894, 22.208], [1.285, 4.968, 20.006], [2.729, 9.905, 19.637], [10.269, 1.391, 23.729], [10.596, 10.145, 21.912], [3.424, 6.364, 14.764], [5.017, 1.385, 23.731], [2.627, 3.15, 21.725], [6.777, 8.364, 20.067], [6.682, 1.545, 19.966], [9.549, 10.226, 17.61], [2.712, 6.672, 19.591], [6.464, 4.893, 22.212], [3.785, 4.985, 19.857], [2.596, 3.293, 19.615], [4.19, 2.775, 18.579], [5.349, 3.143, 21.924], [2.623, 10.142, 21.722], [10.272, 4.892, 23.732], [6.458, 1.391, 22.206], [10.86, 1.405, 16.044], [9.62, 5.984, 15.051], [2.58, 4.893, 23.686], [9.248, 4.422, 13.745], [10.597, 6.644, 21.922], [5.522, 1.714, 16.071], [5.48, 7.499, 15.96], [7.891, 8.665, 15.838], [2.746, 7.002, 13.07], [6.445, 8.097, 13.732], [8.43, 2.334, 15.435], [7.876, 4.155, 12.097], [6.526, 2.965, 13.421], [10.056, 9.625, 13.288], [10.36, 1.074, 10.688], [0.38, 6.981, 13.804], [5.364, 4.786, 18.381], [0.971, 10.537, 11.961], [1.384, 6.782, 18.06], [8.225, 10.143, 19.457], [10.786, 8.84, 15.624], [8.842, 10.494, 15.21], [5.515, 8.466, 18.138], [4.771, 5.39, 10.756], [6.723, 6.566, 18.121]]}, "notes_on_the_results": {"known_limit": "Where our DFT code holds a lanthanide's 4f shell in the core, it uses pslibrary's PAW files with an added f projector. That projector was set by agreement with VASP, so a repeat in VASP isn't wholly independent. "}, "run_times": ["melt and quench of 2 cells with the learned potential PET-MAD, 64 runs (164 atoms): 1,965 to 4,419 s each on 4 vCPUs (AMD EPYC, Intel Xeon).", "r²SCAN relaxation in our DFT code, 128 runs (164 atoms): 109 to 863 s each on 16 vCPUs (AMD EPYC, Intel Xeon).", "HSE06 single point in our DFT code, 4 runs (164 atoms): 542 to 845 s each on 16 vCPUs (AMD EPYC, Intel Xeon)."]}